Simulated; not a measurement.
{"series": "The Ga–Lu system: Hall coefficients", "what_changes": "the structure, and the share of Lu where the formulas differ", "about": "These values are gathered from the members' own records, and the series may have further members that aren't given here. A pair of members is compared in the methods that have both. The methods disagree on it if two put it in opposite orders, each by more than any stated margin, and it's otherwise too close to tell if one is within that margin. Signs are counted likewise. A percentage is null where the mean size is within the margin. Agreement between methods doesn't show that they're right.", "quantities": [{"quantity": "the mean weak-field Hall coefficient at 295 K, for equal mean free paths, in 1e-10 m³/C", "methods_and_checks": ["Plane-wave PAW DFT, on perfect crystals at zero pressure, some of which may really be disordered, or stable only at another pressure or temperature. The main method is r²SCAN. Every method takes the main one's 0 K lattice. The transport is semiclassical, and the scattering isn't calculated: all states are assumed to have equal paths. The mean is a third of the Hall tensor's trace, and is negative for electrons. Our Hall coefficients missed their lab check, which was fixed beforehand for equal paths. In 15 nonmagnetic compounds at room temperature, two of them silicides and none an aluminide, the main method's differed from the measured ones by a median 59%, with one sign wrong, and 5 of 14 elements' signs were wrong too. For equal times the compounds' differed by 57%, with no sign wrong. With the phonons' own scattering they differed by 39%, with no sign wrong, in the 14 that gave a value. Most of the measurements are of films or were read off figures, and three doubtful ones were left out. Other studies of three of our worst misses, which we looked for only afterwards, differ from those used by up to tenfold and lie nearer to ours, so these figures may overstate our errors up to twofold."], "members": [{"member": "LuGa3 (Pm-3m)", "r²SCAN": -0.288, "PBEsol": 0.189, "LAK": -0.726, "HSE06": -0.361, "r²SCAN with spin–orbit coupling": -0.244}, {"member": "Lu5Ga3 (P6_3/mcm)"}]}, {"quantity": "the mean weak-field Hall coefficient at 295 K, for equal relaxation times, in 1e-10 m³/C", "methods_and_checks": ["Plane-wave PAW DFT, on perfect crystals at zero pressure, some of which may really be disordered, or stable only at another pressure or temperature. The main method is r²SCAN. Every method takes the main one's 0 K lattice. The transport is semiclassical, and the scattering isn't calculated: all states are assumed to have equal times. The mean is a third of the Hall tensor's trace, and is negative for electrons. Our Hall coefficients missed their lab check, which was fixed beforehand for equal paths. In 15 nonmagnetic compounds at room temperature, two of them silicides and none an aluminide, the main method's differed from the measured ones by a median 59%, with one sign wrong, and 5 of 14 elements' signs were wrong too. For equal times the compounds' differed by 57%, with no sign wrong. With the phonons' own scattering they differed by 39%, with no sign wrong, in the 14 that gave a value. Most of the measurements are of films or were read off figures, and three doubtful ones were left out. Other studies of three of our worst misses, which we looked for only afterwards, differ from those used by up to tenfold and lie nearer to ours, so these figures may overstate our errors up to twofold."], "members": [{"member": "LuGa3 (Pm-3m)", "r²SCAN": -2.47, "PBEsol": -2.3, "LAK": -2.65, "HSE06": -2.49, "r²SCAN with spin–orbit coupling": -2.5}, {"member": "Lu5Ga3 (P6_3/mcm)"}]}, {"quantity": "the transverse magnetoresistance at 295 K, in 10 T and for a path of 10 nm, in %", "methods_and_checks": ["Plane-wave PAW DFT, on perfect crystals at zero pressure, some of which may really be disordered, or stable only at another pressure or temperature. The main method is r²SCAN. Every method takes the main one's 0 K lattice. The transport is semiclassical, and the scattering isn't calculated: all states are assumed to have equal paths. It's a mean over three axes at right angles, and has no lab check."], "members": [{"member": "LuGa3 (Pm-3m)", "r²SCAN": 1.5, "PBEsol": 1.7, "LAK": 1.5, "HSE06": 1.5, "r²SCAN with spin–orbit coupling": 1.5}, {"member": "Lu5Ga3 (P6_3/mcm)"}]}]}